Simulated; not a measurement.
{"formula": "CaIrF6", "space_group": "C2/m", "property": "altermagnetism and spin splitting", "method": {"name": "r²SCAN+rVV10", "program": "dft", "known_error": "Its classing of a given order agreed with a second analysis for all 137 antiferromagnets in our tests, so it is as sure as the calculated order and structure."}, "notes": ["These values belong to the calculated collinear order, which may well not be the real one, and another order would have others.", "In the calculated order, spins are opposed in half of the Ir–Ir pairs at 4.73 Å and in all at 5.10 Å. The real crystal's pattern can be another.", "The values leave out spin–orbit coupling.", "The remaining notes are on the crystal's structure and ground state.", "Without a U, the gap in r²SCAN+rVV10 of a compound with moments on an open d shell can be several times too narrow.", "The magnetic orders were compared without spin–orbit coupling, which is strong on Ir, and can change which is lowest.", "r²SCAN+rVV10 can choose the wrong magnetic order, or give one to a crystal that really has none."], "caution": "The crystal's structure or ground state is in some doubt; see the notes after the results.", "values": {"is_altermagnet": false, "largest_spin_moment_within_a_sphere_μB": 0.5}, "structure": {"cell": {"a": 5.486, "b": 7.718, "c": 5.103, "beta": 100.62}, "sites": [["Ca", "2a", 0, 0, 0], ["Ir", "2d", 0, 0.5, 0.5], ["F", "4i", 0.2197, 0, 0.6727], ["F", "8j", 0.1737, 0.3359, 0.7627]], "relaxed_in": "r²SCAN+rVV10", "starting_structure": "a calculated one from the Alexandria database"}, "ground_state": {"method": "r²SCAN+rVV10", "program": "dft", "energy_above_hull_meV_per_atom": 23, "magnetic_order": "antiferromagnetic", "kind_of_order_is_decided_in_this_method": false}, "notes_on_the_results": {"notes": ["It isn't an altermagnet, since a translation takes one spin's atoms to the other's, which makes the two spins' bands the same at every k-point. None of the orders that were searched is one.", "The remaining notes are on the crystal's structure and ground state.", "The crystal lies 23 meV per atom above another structure of this formula, one built by analogy with a form of CaRhF₆, in space group R-3.", "The magnetic order is undecided, since the lowest states are too close to rank with confidence.", "The gap depends on the order: in r²SCAN+rVV10 and on the same k-points, another state, with a net moment of 1.0 μB per formula unit, has a gap that is 0.17 eV narrower."]}}